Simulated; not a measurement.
{"formula": "Mg3Hf2TiN6", "space_group": "C2/m", "property": "spin–orbit splittings at the band edges", "method": {"name": "r²SCAN with spin–orbit coupling", "program": "dft", "known_error": "In our tests on 11 semiconductors with no atom heavier than tellurium, r²SCAN's split-off energies were typically 5% under the measured ones (in Carrier and Wei, arXiv:cond-mat/0403409), while its gaps are usually too narrow, and its spin splittings have had only one test against measurement (Sakano et al., arXiv:1205.3005)."}, "notes": ["The bands, and so the gap, were made self-consistent with spin–orbit coupling, with no atom moved.", "The crystal has an inversion, which with time reversal keeps every level twofold, so no band's spins are split.", "Coordinates of k are in the reciprocal axes of the conventional cell."], "values": {"r²SCAN_gap_without_the_coupling_eV": 1.09, "r²SCAN_gap_with_the_coupling_eV": 1.07, "valence_top_at": "Γ", "conduction_bottom_at": "zone-boundary point k = (1, 0, 0)", "valence_spin_splitting_meV": 0, "valence_spin_splitting_coefficient_α_eV_Å": 0, "conduction_spin_splitting_meV": 0, "conduction_spin_splitting_coefficient_α_eV_Å": 0}, "structure": {"cell": {"a": 13.595, "b": 3.129, "c": 6.229, "beta": 102.96}, "sites": [["Mg", "2a", 0, 0, 0], ["Mg", "4i", 0.3371, 0, 0.6676], ["Hf", "4i", 0.3352, 0, 0.172], ["Ti", "2c", 0, 0, 0.5], ["N", "4i", 0.1592, 0, 0.5844], ["N", "4i", 0.1681, 0, 0.0772], ["N", "4i", 0.498, 0, 0.2674]], "relaxed_in": "r²SCAN", "starting_structure": "a calculated one from the Alexandria database"}, "ground_state": {"method": "r²SCAN", "program": "dft", "energy_above_hull_meV_per_atom": 25, "magnetic_order": "none"}, "notes_on_the_results": {"notes": ["Without the coupling, the valence edge at Γ has three levels within 186 meV. With it, the second pair of levels there lies 57 meV lower than the first, and the third 210 meV lower. The closest fit to one threefold level has a split-off energy of 79 meV. That doesn't count as a value, since unrelated levels can fit an energy so far under their spread by chance.", "Without the coupling, the conduction edge isn't a threefold level that lies clear of the other bands, so it gets no split-off energy.", "The remaining notes are on the crystal's structure and ground state.", "At its size, the gap in r²SCAN is typically 20 to 40% too narrow, by our tests, and can be under half the real one."]}, "run_times": {"this_property": ["r²SCAN+SOC single point with band energies (12 atoms, 80 k-points, with a search for the band edges over many further k-points): 12 s on 16 vCPUs (Intel Xeon)."]}}